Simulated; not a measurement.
{"material": "amorphous SiO₂/largely crystalline HfO₂ with an oxide layer of 50% La and 50% W, at 10.9×10¹⁴ cations/cm²", "family": "thinner and thicker dipole layers between amorphous silica and largely crystalline hafnia", "design": {"dopant": "W", "codopant": "La", "share": 50, "cations": 12}, "added_cations_1e14_per_cm2": {"La": 5.44, "W": 5.44}, "method": "Learned potentials made this structure. NEP89 quenched the two films, and PET-MAD relaxed them, and then, with every mass set to 25 u, melted the middle of the stack at 5000 K, held it at 3200 K for 4.5 ps, cooled it to 1400 K in 9 ps and then to 100 K, and relaxed it. r²SCAN at 500 eV (PAW, Γ point, dipole correction) then relaxed it for up to 12 steps, towards 0.12 eV/Å. Atoms tagged 0 stayed where the potentials put them, and those tagged 2 moved as one body. The undoped stacks' and crystalline oxides' values were calculated beforehand in the DFT code, with the same PAW files. A threshold shift is the vacuum step of a blank, which is the same stack with a layer of HfO₂, less this stack's. The blank's layer has as many cations as this one. What HSE06 adds to the blank is taken from a blank with eight. No cell was tested for whether bonds still join the silica to the hafnia.", "check_against_measurements": "At this dose the method failed its check. With La, Al and Y, mean shifts from the blank were 0.37 V off, where predicting no shift gives 0.29, though the three came out in the measured order. From the stack with no layer, which wasn't the check's zero, they were 0.20 V off. The measured values were interpolated or scaled from other doses, and the other elements and quantities are unchecked at this one. Measured with La alone, in other stacks: −55 mV for each 10¹⁴/cm² (Suarez-Segovia et al., IEEE Electron Device Letters), and −0.35 V from a cap of unknown dose (Sato et al., VLSI Symposium 2008). No measured shift was compared for W.", "limits": "There is no silicon channel, gate metal or fixed charge, and the layer was put at the interface by hand. The potentials have no explicit long-range electrostatics. PET-MAD's energies favour large dipoles more than r²SCAN's do, so it probably exaggerates differences between layers. The slab's free faces can set its gap. The melt's height is fixed by an assumed volume for each oxide, which the added thickness mostly repeats.", "note": "This is one small glass. Its step scatters from glass to glass by 0.6 to 1.2 V, depending on the layer, so only the mean of many is a prediction. A state's shares are as the DFT code divides it among the atoms, and another division would give other shares.", "zero_of_the_shifts": "The blank only adds HfO₂ to HfO₂, which should shift nothing, yet its vacuum step lies 0.41 ± 0.05 V from that of the stack with no layer, for an unknown cause. So the zero of these shifts is unsure by about that much, and those from the blank were mostly more negative than the measured ones.", "threshold_shift_of_all_cells_V": {"mean": -0.725, "standard_error": 0.071, "cells": 125, "mean_from_the_stack_with_no_layer": -0.318}, "r2SCAN": {"vacuum_step_hafnia_less_silica_eV": -0.049, "slab_gap_eV": 2.815, "highest_filled_state_shares": {"O": 0.95, "Si": 0.0, "Hf": 0.05, "W": 0.0, "La": 0.0}, "lowest_empty_state_shares": {"O": 0.38, "Si": 0.01, "Hf": 0.02, "W": 0.55, "La": 0.04}, "threshold_shift_V": -1.755, "largest_force_left_eV_per_angstrom": 0.191, "dopants": {"La": {"effective_coordination_number": 6.12, "oxygen_bond_angstrom": 2.46, "share_of_its_oxygens_on_Si": 0.23, "share_of_its_oxygens_on_Hf": 0.35}, "W": {"effective_coordination_number": 4.68, "oxygen_bond_angstrom": 1.847, "share_of_its_oxygens_on_Si": 0.07, "share_of_its_oxygens_on_Hf": 0.47}}, "Si_O_Si_bridges": 42, "oxygens_on_one_Si": 12, "O_O_bonds": 0}, "structure_from_the_learned_potentials": {"cell_angstrom": [10.5, 10.5, 32.0], "elements": "O O Si O O O O O O Si Si O Si Si Si O O O Si O O O Si O O O Si Si O O Si O O O Si O Si O O Si O O O O O Si O Si O Si Si O O Si Si Si O O O O O Si O O O O Si Si O O O O Hf Hf O Hf O O Hf O Hf O O Hf Hf O Hf O Hf O O O O O O Hf O O O O O Hf O Hf O O Hf Hf O O Hf O O O O O O O O O Hf O O O O Hf O O Hf Hf Hf O O Hf O Hf Hf O O O O O Hf O W W O O La O O O La O W O O O W O O O O O La O O O O O La W O W O O O O La O O La O", "tags": "100001000111110101000100000111101001000111011101100111001001000100101010111212121111222121222211111122111121212122212122121122121111222222221122111111111111111111111111111111111111111", "positions_angstrom": [[5.042, 4.55, 10.214], [2.27, 1.735, 8.512], [4.449, 5.534, 6.314], [8.019, 7.15, 5.322], [8.524, 3.012, 6.546], [0.849, 4.09, 10.414], [5.318, 6.712, 5.573], [0.569, 9.319, 8.762], [6.514, 10.289, 7.812], [3.061, 0.785, 9.654], [2.356, 0.878, 12.568], [5.806, 8.905, 9.848], [5.676, 10.122, 10.936], [10.17, 0.802, 12.264], [6.81, 8.898, 8.629], [8.95, 0.856, 13.343], [5.598, 1.404, 5.949], [8.333, 9.015, 9.243], [6.651, 0.181, 6.214], [6.735, 7.722, 7.519], [9.37, 0.597, 7.965], [1.916, 5.658, 13.764], [8.494, 4.187, 7.659], [1.124, 5.967, 8.437], [9.398, 8.479, 7.012], [2.342, 7.92, 7.29], [1.857, 1.486, 6.924], [9.861, 3.404, 10.308], [4.538, 0.672, 10.398], [4.946, 6.491, 11.94], [6.159, 9.394, 20.332], [7.057, 4.287, 8.359], [3.524, 4.17, 12.185], [2.818, 5.676, 6.22], [5.484, 4.293, 8.704], [3.738, 3.398, 18.188], [4.62, 2.615, 6.447], [8.17, 0.663, 5.777], [8.886, 5.684, 7.242], [6.213, 7.412, 12.472], [0.945, 1.431, 13.122], [6.332, 7.528, 14.063], [1.88, 10.378, 6.692], [2.794, 9.873, 12.977], [9.781, 1.958, 11.046], [1.138, 5.637, 10.043], [4.791, 5.529, 7.909], [4.045, 5.342, 11.226], [5.612, 9.007, 12.205], [1.972, 9.331, 7.925], [1.638, 6.504, 6.971], [8.786, 4.444, 11.043], [0.082, 9.813, 11.85], [9.007, 5.902, 11.751], [9.27, 1.555, 6.642], [6.573, 7.714, 5.9], [10.43, 6.472, 10.931], [0.367, 1.914, 6.365], [4.869, 4.063, 5.714], [3.58, 1.723, 13.243], [4.868, 2.918, 8.048], [9.285, 6.987, 6.36], [3.149, 9.836, 8.917], [6.802, 0.656, 11.414], [9.59, 3.572, 8.687], [6.321, 9.27, 5.427], [4.108, 3.264, 13.382], [9.541, 9.507, 8.268], [2.176, 1.078, 10.96], [3.066, 2.214, 6.127], [2.636, 6.054, 10.642], [0.346, 6.641, 5.969], [4.859, 1.151, 21.972], [8.387, 5.077, 22.536], [10.177, 6.102, 23.01], [3.082, 0.986, 25.141], [1.419, 2.14, 18.231], [8.332, 10.078, 24.662], [4.748, 4.679, 22.542], [6.581, 7.673, 26.676], [1.491, 4.698, 22.506], [0.098, 10.091, 16.537], [9.978, 8.955, 22.625], [7.696, 1.727, 19.212], [10.082, 6.234, 25.152], [3.078, 4.86, 26.626], [8.335, 3.569, 26.249], [4.217, 0.88, 17.336], [4.833, 8.821, 26.247], [10.136, 8.697, 19.846], [1.333, 7.35, 24.86], [4.83, 2.104, 24.856], [4.832, 7.352, 24.858], [3.08, 10.11, 26.609], [1.852, 8.496, 21.695], [10.469, 7.496, 21.331], [0.769, 0.687, 20.738], [7.629, 4.113, 20.963], [7.188, 3.676, 18.557], [9.95, 3.546, 22.521], [10.08, 7.672, 26.675], [3.082, 6.233, 25.152], [3.628, 3.872, 14.805], [1.318, 10.191, 22.547], [1.235, 3.355, 20.813], [3.038, 3.594, 22.744], [6.581, 6.236, 25.15], [4.084, 9.068, 18.277], [10.086, 2.419, 26.669], [4.664, 9.025, 20.946], [8.332, 8.824, 26.247], [10.179, 0.987, 22.979], [8.337, 4.828, 24.67], [1.336, 2.104, 24.85], [1.327, 10.075, 24.662], [8.344, 8.922, 16.2], [6.584, 10.116, 26.619], [8.57, 1.2, 21.131], [4.837, 10.076, 24.663], [10.087, 4.862, 26.627], [8.34, 10.228, 22.514], [3.082, 2.416, 26.676], [6.578, 5.765, 23.04], [9.326, 6.503, 15.813], [4.828, 4.826, 24.67], [4.831, 3.569, 26.251], [6.05, 8.912, 18.793], [6.582, 4.862, 26.621], [3.4, 7.255, 21.014], [7.154, 1.782, 13.028], [0.354, 10.006, 18.614], [3.635, 1.488, 20.25], [8.33, 7.353, 24.858], [10.084, 0.984, 25.143], [6.582, 2.422, 26.672], [1.332, 8.819, 26.247], [6.582, 0.987, 25.144], [3.084, 7.67, 26.678], [10.081, 10.114, 26.618], [8.333, 2.104, 24.856], [1.474, 6.038, 20.805], [3.06, 0.672, 22.917], [1.335, 3.568, 26.248], [1.332, 4.824, 24.667], [8.092, 5.097, 19.389], [10.055, 8.204, 16.127], [7.0, 1.566, 17.296], [9.443, 5.739, 13.306], [4.696, 9.637, 14.472], [6.157, 0.576, 20.241], [10.06, 3.769, 15.85], [2.011, 5.744, 16.556], [1.436, 4.69, 18.661], [7.401, 8.972, 21.258], [10.273, 2.228, 21.203], [7.628, 6.844, 11.738], [4.785, 5.696, 16.03], [9.136, 0.592, 18.439], [3.132, 1.694, 18.552], [9.504, 2.859, 19.69], [6.551, 0.602, 23.014], [3.046, 6.158, 22.961], [8.316, 3.372, 13.853], [4.708, 8.638, 16.499], [1.451, 7.966, 12.66], [6.486, 0.772, 14.527], [0.4, 8.345, 14.575], [5.489, 2.928, 22.008], [4.593, 5.72, 20.881], [3.282, 7.462, 19.026], [6.594, 7.14, 16.465], [3.063, 5.847, 15.137], [2.395, 10.198, 18.632], [8.938, 4.705, 14.912], [7.043, 6.318, 18.704], [5.708, 3.195, 13.337], [0.492, 7.915, 17.611], [8.838, 6.249, 20.862], [8.697, 0.815, 15.971], [3.314, 7.562, 14.551], [7.402, 4.797, 15.864], [5.552, 3.324, 16.564], [9.65, 5.227, 18.517]]}, "structure_after_r2SCAN": {"cell_angstrom": [10.5, 10.5, 32.0], "elements": "O O Si O O O O O O Si Si O Si Si Si O O O Si O O O Si O O O Si Si O O Si O O O Si O Si O O Si O O O O O Si O Si O Si Si O O Si Si Si O O O O O Si O O O O Si Si O O O O Hf Hf O Hf O O Hf O Hf O O Hf Hf O Hf O Hf O O O O O O Hf O O O O O Hf O Hf O O Hf Hf O O Hf O O O O O O O O O Hf O O O O Hf O O Hf Hf Hf O O Hf O Hf Hf O O O O O Hf O W W O O La O O O La O W O O O W O O O O O La O O O O O La W O W O O O O La O O La O", "tags": "100001000111110101000100000111101001000111011101100111001001000100101010111212121111222121222211111122111121212122212122121122121111222222221122111111111111111111111111111111111111111", "positions_angstrom": [[5.043, 4.614, 10.198], [2.27, 1.735, 8.512], [4.449, 5.534, 6.314], [8.019, 7.15, 5.322], [8.524, 3.012, 6.546], [0.798, 4.208, 10.458], [5.318, 6.712, 5.573], [0.569, 9.319, 8.762], [6.514, 10.289, 7.812], [3.062, 0.804, 9.644], [2.302, 1.056, 12.532], [5.799, 8.965, 9.831], [5.708, 10.229, 10.886], [10.089, 0.99, 12.326], [6.81, 8.898, 8.629], [8.913, 1.09, 13.438], [5.598, 1.404, 5.949], [8.333, 9.012, 9.236], [6.651, 0.181, 6.214], [6.735, 7.722, 7.519], [9.37, 0.597, 7.965], [1.975, 5.923, 13.498], [8.494, 4.187, 7.659], [1.124, 5.967, 8.437], [9.398, 8.479, 7.012], [2.342, 7.92, 7.29], [1.857, 1.486, 6.924], [9.814, 3.535, 10.323], [4.55, 0.747, 10.339], [4.901, 6.584, 11.886], [5.944, 10.151, 20.326], [7.057, 4.287, 8.359], [3.399, 4.25, 12.042], [2.818, 5.676, 6.22], [5.484, 4.293, 8.704], [3.293, 4.06, 18.107], [4.62, 2.615, 6.447], [8.17, 0.663, 5.777], [8.886, 5.684, 7.242], [6.155, 7.53, 12.398], [0.91, 1.642, 13.08], [6.244, 7.651, 13.984], [1.88, 10.378, 6.692], [2.693, 10.042, 12.918], [9.661, 2.124, 11.106], [1.119, 5.74, 10.054], [4.791, 5.529, 7.909], [4.003, 5.44, 11.157], [5.577, 9.128, 12.142], [1.972, 9.331, 7.925], [1.638, 6.504, 6.971], [8.728, 4.62, 10.959], [-0.05, 10.001, 11.889], [8.961, 6.075, 11.67], [9.27, 1.555, 6.642], [6.573, 7.714, 5.9], [10.398, 6.62, 10.854], [0.367, 1.914, 6.365], [4.869, 4.063, 5.714], [3.528, 1.886, 13.236], [4.868, 2.918, 8.048], [9.285, 6.987, 6.36], [3.149, 9.836, 8.917], [6.82, 0.77, 11.376], [9.59, 3.572, 8.687], [6.321, 9.27, 5.427], [4.078, 3.436, 13.252], [9.541, 9.507, 8.268], [2.175, 1.188, 10.92], [3.066, 2.214, 6.127], [2.633, 6.172, 10.545], [0.346, 6.641, 5.969], [4.654, 1.941, 21.934], [8.172, 5.984, 22.469], [9.974, 6.999, 22.9], [2.883, 1.894, 25.054], [1.078, 2.596, 18.203], [8.133, 10.985, 24.575], [4.543, 5.521, 22.468], [6.381, 8.58, 26.588], [1.288, 5.572, 22.42], [-0.058, 10.249, 16.776], [9.778, 9.813, 22.43], [7.472, 2.419, 19.15], [9.882, 7.141, 25.065], [2.879, 5.767, 26.538], [8.136, 4.476, 26.161], [4.064, 1.61, 17.354], [4.634, 9.728, 26.159], [10.068, 9.423, 19.575], [1.134, 8.257, 24.772], [4.631, 3.012, 24.768], [4.633, 8.259, 24.77], [2.88, 11.018, 26.522], [1.64, 9.317, 21.568], [10.274, 8.308, 21.163], [0.556, 1.495, 20.688], [7.324, 4.915, 21.046], [6.739, 4.271, 18.65], [9.726, 4.406, 22.453], [9.881, 8.579, 26.588], [2.883, 7.14, 25.065], [3.687, 4.161, 14.646], [1.119, 10.998, 22.464], [1.014, 4.119, 20.728], [2.806, 4.47, 22.69], [6.382, 7.144, 25.062], [4.03, 9.782, 18.129], [9.886, 3.327, 26.581], [4.456, 9.773, 20.911], [8.133, 9.731, 26.16], [9.984, 1.857, 22.899], [8.138, 5.736, 24.582], [1.137, 3.011, 24.763], [1.128, 10.983, 24.574], [8.163, 9.213, 16.333], [6.385, 11.023, 26.531], [8.406, 1.947, 21.015], [4.638, 10.984, 24.576], [9.887, 5.769, 26.539], [8.127, 11.051, 22.451], [2.883, 3.324, 26.588], [6.375, 6.677, 22.96], [8.934, 6.904, 15.59], [4.628, 5.733, 24.582], [4.632, 4.476, 26.163], [5.927, 9.693, 18.782], [6.383, 5.77, 26.533], [3.172, 8.037, 20.864], [7.154, 2.032, 12.941], [0.239, 10.994, 18.68], [3.417, 2.211, 20.21], [8.131, 8.26, 24.77], [9.885, 1.892, 25.055], [6.383, 3.33, 26.584], [1.133, 9.727, 26.159], [6.383, 1.894, 25.056], [2.885, 8.577, 26.591], [9.882, 11.021, 26.53], [8.134, 3.011, 24.768], [1.236, 6.835, 20.668], [2.838, 1.517, 22.843], [1.135, 4.476, 26.161], [1.133, 5.732, 24.58], [7.644, 5.786, 19.4], [9.912, 8.47, 16.242], [6.791, 2.112, 17.256], [9.406, 5.964, 13.215], [4.629, 9.901, 14.309], [5.955, 1.333, 20.22], [9.887, 4.268, 15.921], [1.81, 5.866, 16.297], [0.804, 5.319, 18.42], [7.182, 9.744, 21.268], [10.044, 3.08, 21.176], [7.567, 7.0, 11.639], [4.589, 6.07, 16.005], [8.986, 1.409, 18.328], [2.864, 2.35, 18.533], [9.233, 3.722, 19.656], [6.386, 1.5, 22.942], [2.825, 7.024, 22.858], [8.24, 3.646, 13.824], [4.714, 9.187, 16.403], [1.276, 8.148, 12.742], [6.398, 1.059, 14.42], [0.299, 8.597, 14.713], [5.186, 3.737, 21.923], [4.405, 6.534, 20.809], [3.176, 8.234, 18.887], [6.5, 7.449, 16.371], [2.972, 6.115, 15.01], [2.283, 10.856, 18.546], [8.752, 5.057, 14.879], [6.495, 6.938, 18.767], [5.654, 3.376, 13.018], [0.271, 7.63, 17.514], [8.649, 6.989, 20.67], [8.38, 1.049, 16.024], [3.128, 7.88, 14.587], [7.164, 5.071, 15.753], [5.271, 3.776, 16.634], [8.992, 5.862, 18.243]]}, "run_times": ["melt and quench of 2 cells with the learned potential PET-MAD, 64 runs (183 atoms): 2,870 to 6,989 s each on 4 vCPUs (AMD EPYC, Intel Xeon).", "r²SCAN relaxation, 127 runs (183 atoms): 169 to 1,057 s each on 16 vCPUs (AMD EPYC, Intel Xeon).", "HSE06 single point, 3 runs (183 atoms): 567 to 1,254 s each on 16 vCPUs (AMD EPYC, Intel Xeon)."]}